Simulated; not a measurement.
{"formula": "C18H14F4I2N4", "space_group": "C2/m", "property": "band gap", "method": {"name": "HSE06, without phonons or spin–orbit coupling, but for the values that name the coupling", "program": "dft", "known_error": ""}, "notes": ["The change that spin–orbit coupling makes to the gap is from HSE06 made self-consistent with it.", "Coordinates of k are in the reciprocal axes of the conventional cell."], "values": {"band_gap_eV": 3.66, "gap_type": "indirect", "valence_top_at": "zone-boundary point k = (0, 1, 0)", "conduction_bottom_at": "zone-boundary point k = (0, 0, 0.5)", "least_direct_gap_eV": 3.78, "least_direct_gap_at": "Γ", "band_gap_with_spin_orbit_eV": 3.55, "least_direct_gap_with_spin_orbit_eV": 3.68}, "structure": {"cell": {"a": 14.158, "b": 15.299, "c": 4.212, "beta": 101.19}, "sites": [["C", "4g", 0, 0.0927, 0], ["C", "4i", 0.2978, 0, 0.3255], ["C", "4i", 0.4553, 0, 0.0709], ["C", "8j", 0.0665, 0.0453, 0.8672], ["C", "8j", 0.1602, 0.422, 0.7435], ["C", "8j", 0.2015, 0.3368, 0.6674], ["H", "4i", 0.2341, 0, 0.4318], ["H", "8j", 0.1682, 0.3177, 0.4205], ["H", "8j", 0.186, 0.2852, 0.8279], ["H", "8j", 0.2789, 0.3418, 0.6788], ["N", "8j", 0.0808, 0.4221, 0.8725], ["I", "4g", 0, 0.229, 0], ["F", "8j", 0.1321, 0.0867, 0.7319]], "relaxed_in": "r²SCAN+rVV10", "starting_structure": "a measured one from the Crystallography Open Database"}, "ground_state": {"method": "r²SCAN+rVV10", "program": "dft", "energy_above_hull_meV_per_atom": 336, "band_gap_eV": 2.76, "band_gap_with_spin_orbit_eV": 2.67, "magnetic_order": "none"}, "notes_on_the_results": {"notes": ["The remaining notes are on the crystal's structure and ground state.", "Its volume ends 9% smaller and its cell's c ends 8% shorter than in the measured structure from which it began. The calculation leaves out thermal and zero-point expansion."]}, "run_times": {"this_property": ["HSE06 single point with band energies, 2 runs (42 atoms, bands at 1 k-point): 37 s (12 k-points) and 66 s (24 k-points) on 16 vCPUs (Intel Xeon).", "HSE06+SOC single point with band energies (42 atoms, 12 k-points, bands at 1 k-point): 1.7 min on 32 vCPUs (Intel Xeon).", "Together these used 82 vCPU-minutes."]}}